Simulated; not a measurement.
{"material": "amorphous SiO₂/largely crystalline HfO₂ with an oxide layer of 50% Po and 50% Ti", "family": "dipole layers between amorphous silica and largely crystalline hafnia", "design": {"dopant": "Po", "codopant": "Ti", "share": 50}, "added_cations_1e14_per_cm2": {"Po": 3.63, "Ti": 3.63}, "method": "Learned potentials made this structure. NEP89 quenched the two films, and PET-MAD relaxed them, and then, with every mass set to 25 u, melted the middle of the stack at 5000 K, held it at 3200 K for 4.5 ps, cooled it to 1400 K in 9 ps and then to 100 K, and relaxed it. r²SCAN at 500 eV (PAW, Γ point, dipole correction) then relaxed it for up to 12 steps, towards 0.12 eV/Å. Atoms tagged 0 stayed where the potentials put them, and those tagged 2 moved as one body. The undoped stacks' and crystalline oxides' values were calculated beforehand in the DFT code, with the same PAW files. A threshold shift is the vacuum step of a blank, which is the same stack with a layer of HfO₂, less this stack's.", "check_against_measurements": "This method missed its check: for six elements, differences between mean shifts were 0.32 V off, where 0.25 was allowed and predicting no change gives 0.44. That supports a large change's direction, and not its size. The other quantities are unchecked. No measured shift was compared for Po. Measured with Ti alone, in other stacks: about +0.25 V for 1 nm of its oxide (Maeng et al., Applied Physics Letters 96, 082905, 2010).", "limits": "There is no silicon channel, gate metal or fixed charge, and the layer was put at the interface by hand. The potentials have no explicit long-range electrostatics. PET-MAD's energies favour large dipoles more than r²SCAN's do, so it probably exaggerates differences between layers. The slab's free faces can set its gap. The melt's height is fixed by an assumed volume for each oxide, which the added thickness mostly repeats.", "note": "This is one small glass. Its step scatters from glass to glass by 0.6 to 1.2 V, depending on the layer, so only the mean of many is a prediction. A state's shares are as the DFT code divides it among the atoms, and another division would give other shares.", "zero_of_the_shifts": "The blank only adds HfO₂ to HfO₂, which should shift nothing, yet its vacuum step lies 0.26 ± 0.05 V from that of the stack with no layer, for an unknown cause. So the zero of these shifts is unsure by about that much, and those from the blank were mostly more negative than the measured ones.", "threshold_shift_of_all_cells_V": {"mean": -0.823, "standard_error": 0.069, "cells": 125, "mean_from_the_stack_with_no_layer": -0.55}, "r2SCAN": {"vacuum_step_hafnia_less_silica_eV": -0.942, "slab_gap_eV": 3.4, "highest_filled_state_shares": {"O": 0.95, "Si": 0.0, "Hf": 0.04, "Po": 0.0, "Ti": 0.0}, "lowest_empty_state_shares": {"O": 0.44, "Si": 0.01, "Hf": 0.02, "Po": 0.44, "Ti": 0.08}, "threshold_shift_V": -0.647, "largest_force_left_eV_per_angstrom": 0.055, "dopants": {"Po": {"effective_coordination_number": 3.51, "oxygen_bond_angstrom": 2.054, "share_of_its_oxygens_on_Si": 0.36, "share_of_its_oxygens_on_Hf": 0.36}, "Ti": {"effective_coordination_number": 4.36, "oxygen_bond_angstrom": 1.862, "share_of_its_oxygens_on_Si": 0.32, "share_of_its_oxygens_on_Hf": 0.53}}, "Si_O_Si_bridges": 42, "oxygens_on_one_Si": 12, "O_O_bonds": 0}, "structure_from_the_learned_potentials": {"cell_angstrom": [10.5, 10.5, 29.0], "elements": "O Si O O Si O O O O O O O Si Si O O Si Si O O Si O O O O O O Si Si O Si Si O Si Si Si O Si O O O Si Si O O O O O Si Si O O Si Si O O O O O O Si O O O O Si O O O O Si O O O O Hf O O Hf O O O O O O O Hf O O O O O O Hf O O O O Hf O O O Hf Hf O O Hf Hf O O O O O O O O Hf O Hf O Hf Hf O Hf O Hf O Hf O Hf Hf O Hf O O Hf O Hf Hf O O Hf O Hf O O O Po O O Ti O O Ti O O O Po Po Ti O O O O Po O O Ti", "tags": "111010100010011100000100100111111011000101011111000100100001010010110010122222112211112221212122112212111122211111121222122221212111212122211211111111111111111111111111", "positions_angstrom": [[2.095, 5.381, 10.027], [0.568, 5.711, 15.818], [0.067, 1.208, 9.778], [10.174, 3.996, 5.169], [6.414, 1.876, 11.718], [6.128, 1.006, 5.647], [5.841, 1.759, 10.186], [4.032, 7.667, 8.27], [0.287, 7.834, 7.485], [8.171, 8.088, 7.834], [6.123, 0.415, 12.389], [9.475, 1.37, 5.56], [5.433, 10.312, 6.541], [3.01, 4.17, 9.47], [9.634, 9.084, 9.813], [2.077, 9.606, 12.579], [9.619, 8.668, 8.234], [2.504, 10.096, 6.803], [2.319, 4.42, 5.547], [2.261, 8.677, 6.0], [0.765, 8.012, 5.94], [7.018, 6.938, 9.948], [1.303, 0.606, 6.43], [10.314, 9.224, 5.33], [8.216, 6.109, 12.292], [5.412, 8.695, 6.224], [7.575, 3.194, 5.471], [1.712, 6.668, 10.901], [6.029, 9.428, 13.006], [4.3, 4.202, 10.44], [6.909, 6.801, 11.552], [9.352, 0.188, 10.173], [10.188, 3.936, 9.713], [4.936, 7.294, 6.966], [4.816, 4.44, 11.969], [0.54, 2.67, 10.297], [6.409, 2.52, 7.773], [6.594, 1.3, 8.834], [6.242, 6.45, 7.413], [2.086, 2.854, 9.776], [8.523, 5.543, 8.393], [3.294, 8.702, 12.045], [10.264, 0.127, 6.214], [8.034, 0.809, 9.441], [0.344, 2.616, 11.933], [10.49, 4.564, 16.838], [5.732, 5.786, 11.922], [6.884, 8.316, 12.158], [9.132, 2.937, 5.877], [0.816, 5.0, 5.801], [6.099, 10.469, 8.024], [1.744, 7.839, 9.777], [6.217, 2.586, 6.148], [9.75, 4.507, 8.266], [10.207, 5.61, 14.39], [9.269, 3.171, 7.481], [0.504, 5.069, 7.399], [4.152, 6.164, 6.09], [0.719, 6.55, 5.237], [3.873, 9.073, 10.552], [3.755, 4.588, 6.32], [5.535, 3.049, 12.415], [2.544, 9.824, 8.395], [3.454, 4.271, 7.884], [8.333, 7.559, 15.374], [7.463, 6.754, 8.406], [7.946, 2.334, 11.934], [9.268, 0.137, 11.808], [3.888, 0.28, 6.4], [4.923, 3.544, 5.822], [3.08, 8.575, 9.23], [9.679, 10.195, 7.677], [3.883, 0.783, 20.252], [2.693, 2.511, 21.811], [10.467, 2.502, 22.006], [4.097, 7.752, 22.301], [2.725, 0.754, 23.762], [7.977, 0.754, 23.762], [7.861, 2.563, 16.22], [6.444, 9.464, 14.544], [10.461, 5.999, 22.01], [7.971, 4.253, 23.777], [6.608, 2.871, 18.317], [8.957, 4.242, 19.939], [3.734, 4.67, 13.131], [2.046, 0.784, 18.608], [9.344, 4.249, 22.301], [2.721, 4.251, 23.772], [0.286, 0.748, 23.821], [6.507, 1.09, 16.415], [2.684, 5.997, 21.814], [4.208, 9.698, 18.162], [7.934, 5.997, 21.816], [7.85, 6.204, 19.67], [7.944, 2.513, 21.816], [10.468, 9.497, 22.002], [7.654, 4.499, 15.879], [3.77, 7.784, 20.285], [1.435, 2.502, 23.394], [7.974, 7.75, 23.767], [8.795, 6.66, 17.928], [5.532, 7.757, 23.831], [4.604, 7.874, 17.287], [0.073, 0.581, 18.509], [0.598, 6.041, 19.332], [0.407, 0.836, 13.932], [4.097, 4.253, 22.301], [6.686, 2.505, 23.398], [5.214, 9.502, 22.009], [0.557, 2.581, 19.34], [9.206, 0.732, 20.159], [5.906, 6.86, 16.189], [6.594, 7.744, 19.775], [4.049, 4.26, 20.12], [9.035, 9.479, 18.148], [0.282, 7.75, 23.826], [4.978, 4.253, 18.087], [5.537, 0.753, 23.824], [9.349, 7.748, 22.298], [5.53, 4.253, 23.83], [7.711, 9.34, 19.689], [4.103, 0.755, 22.297], [2.722, 7.75, 23.769], [6.681, 6.002, 23.401], [5.218, 2.506, 22.008], [8.06, 2.358, 19.605], [5.21, 6.005, 22.015], [2.75, 9.527, 19.636], [2.691, 9.501, 21.813], [2.708, 6.146, 19.586], [0.052, 7.9, 18.355], [4.099, 2.363, 18.124], [1.434, 9.498, 23.393], [9.18, 7.789, 20.183], [7.943, 9.5, 21.814], [2.685, 2.446, 19.598], [0.28, 4.249, 23.827], [9.354, 0.75, 22.296], [6.684, 9.502, 23.395], [0.703, 9.458, 19.59], [6.501, 9.158, 17.462], [1.43, 5.997, 23.398], [2.147, 4.277, 18.59], [5.39, 0.834, 18.089], [6.702, 0.634, 19.591], [3.334, 8.206, 15.861], [2.119, 5.512, 15.476], [1.669, 9.145, 15.256], [4.634, 4.132, 16.136], [2.168, 7.824, 18.448], [9.427, 1.656, 12.862], [4.527, 8.869, 13.048], [2.819, 7.135, 12.006], [3.332, 4.306, 14.888], [4.11, 6.116, 18.13], [0.592, 9.803, 16.88], [8.622, 1.859, 14.575], [9.644, 7.157, 13.231], [2.249, 1.299, 13.347], [7.496, 6.152, 16.554], [2.886, 0.271, 15.021], [0.435, 7.203, 16.417], [6.671, 5.397, 18.277], [9.054, 1.991, 17.768], [7.857, 9.552, 15.986], [0.293, 6.494, 11.641], [2.359, 2.836, 14.748], [0.302, 4.317, 18.634]]}, "structure_after_r2SCAN": {"cell_angstrom": [10.5, 10.5, 29.0], "elements": "O Si O O Si O O O O O O O Si Si O O Si Si O O Si O O O O O O Si Si O Si Si O Si Si Si O Si O O O Si Si O O O O O Si Si O O Si Si O O O O O O Si O O O O Si O O O O Si O O O O Hf O O Hf O O O O O O O Hf O O O O O O Hf O O O O Hf O O O Hf Hf O O Hf Hf O O O O O O O O Hf O Hf O Hf Hf O Hf O Hf O Hf O Hf Hf O Hf O O Hf O Hf Hf O O Hf O Hf O O O Po O O Ti O O Ti O O O Po Po Ti O O O O Po O O Ti", "tags": "111010100010011100000100100111111011000101011111000100100001010010110010122222112211112221212122112212111122211111121222122221212111212122211211111111111111111111111111", "positions_angstrom": [[2.22, 5.387, 10.101], [0.689, 5.89, 15.555], [0.064, 1.23, 9.769], [10.174, 3.996, 5.169], [6.462, 1.918, 11.684], [6.128, 1.006, 5.647], [5.839, 1.757, 10.178], [4.032, 7.667, 8.27], [0.287, 7.834, 7.485], [8.171, 8.088, 7.834], [6.129, 0.496, 12.399], [9.475, 1.37, 5.56], [5.433, 10.312, 6.541], [3.061, 4.167, 9.465], [9.646, 9.092, 9.812], [2.088, 9.851, 12.389], [9.619, 8.668, 8.234], [2.504, 10.096, 6.803], [2.319, 4.42, 5.547], [2.261, 8.677, 6.0], [0.765, 8.012, 5.94], [6.995, 6.966, 9.933], [1.303, 0.606, 6.43], [10.314, 9.224, 5.33], [8.178, 6.242, 12.284], [5.412, 8.695, 6.224], [7.575, 3.194, 5.471], [1.703, 6.686, 10.878], [5.966, 9.503, 12.991], [4.427, 4.166, 10.323], [6.861, 6.876, 11.536], [9.358, 0.197, 10.169], [10.221, 3.954, 9.701], [4.936, 7.294, 6.966], [4.855, 4.457, 11.862], [0.569, 2.688, 10.273], [6.409, 2.52, 7.773], [6.594, 1.3, 8.834], [6.242, 6.45, 7.413], [2.123, 2.862, 9.776], [8.523, 5.543, 8.393], [3.245, 8.824, 11.983], [10.264, 0.127, 6.214], [8.033, 0.798, 9.434], [0.389, 2.667, 11.9], [10.606, 4.756, 16.576], [5.679, 5.857, 11.9], [6.788, 8.399, 12.103], [9.132, 2.937, 5.877], [0.816, 5.0, 5.801], [6.099, 10.469, 8.024], [1.76, 7.819, 9.723], [6.217, 2.586, 6.148], [9.75, 4.507, 8.266], [10.304, 5.81, 14.161], [9.269, 3.171, 7.481], [0.504, 5.069, 7.399], [4.152, 6.164, 6.09], [0.719, 6.55, 5.237], [3.909, 9.047, 10.507], [3.755, 4.588, 6.32], [5.642, 3.134, 12.382], [2.544, 9.824, 8.395], [3.454, 4.271, 7.884], [8.526, 7.839, 15.089], [7.463, 6.754, 8.406], [8.009, 2.351, 11.801], [9.288, 0.125, 11.809], [3.888, 0.28, 6.4], [4.923, 3.544, 5.822], [3.085, 8.57, 9.206], [9.679, 10.195, 7.677], [4.105, 1.051, 19.905], [2.878, 2.774, 21.492], [10.652, 2.766, 21.687], [4.282, 8.015, 21.983], [2.91, 1.017, 23.444], [8.161, 1.018, 23.444], [7.899, 2.797, 16.037], [6.393, 9.53, 14.526], [10.646, 6.262, 21.692], [8.156, 4.516, 23.458], [6.777, 3.119, 18.014], [9.132, 4.488, 19.631], [3.63, 4.599, 12.886], [2.226, 1.045, 18.312], [9.528, 4.512, 21.983], [2.906, 4.514, 23.453], [0.471, 1.011, 23.502], [6.593, 1.272, 16.2], [2.869, 6.26, 21.495], [4.35, 9.948, 17.846], [8.119, 6.26, 21.497], [8.041, 6.448, 19.362], [8.128, 2.776, 21.497], [10.652, 9.76, 21.684], [7.804, 4.717, 15.568], [3.981, 8.042, 19.946], [1.619, 2.765, 23.075], [8.158, 8.013, 23.448], [8.956, 6.934, 17.619], [5.717, 8.02, 23.512], [4.882, 8.102, 17.12], [0.254, 0.834, 18.197], [0.756, 6.275, 19.051], [0.452, 0.951, 13.905], [4.282, 4.516, 21.982], [6.87, 2.768, 23.08], [5.398, 9.765, 21.691], [0.734, 2.834, 19.052], [9.4, 0.993, 19.844], [6.117, 7.103, 15.929], [6.777, 7.972, 19.496], [4.222, 4.505, 19.812], [9.222, 9.764, 17.818], [0.467, 8.014, 23.507], [5.146, 4.513, 17.79], [5.722, 1.016, 23.505], [9.534, 8.011, 21.98], [5.714, 4.516, 23.511], [7.88, 9.584, 19.368], [4.287, 1.018, 21.979], [2.906, 8.013, 23.45], [6.866, 6.266, 23.083], [5.403, 2.769, 21.69], [8.225, 2.589, 19.324], [5.395, 6.268, 21.696], [2.905, 9.78, 19.338], [2.876, 9.764, 21.494], [2.864, 6.394, 19.302], [0.215, 8.163, 18.066], [4.252, 2.646, 17.825], [1.618, 9.761, 23.075], [9.36, 8.058, 19.854], [8.128, 9.764, 21.495], [2.843, 2.719, 19.296], [0.464, 4.512, 23.509], [9.538, 1.013, 21.977], [6.868, 9.765, 23.077], [0.87, 9.738, 19.3], [6.746, 9.373, 17.315], [1.614, 6.26, 23.079], [2.31, 4.538, 18.286], [5.485, 1.089, 17.904], [6.895, 0.897, 19.33], [3.572, 8.317, 15.712], [2.239, 5.693, 15.207], [1.914, 9.197, 15.091], [4.819, 4.353, 15.833], [2.307, 8.065, 18.208], [9.47, 1.699, 12.797], [4.451, 8.981, 13.021], [2.667, 7.285, 12.062], [3.403, 4.411, 14.709], [4.281, 6.345, 17.858], [0.835, 9.924, 16.649], [8.623, 1.922, 14.434], [9.669, 7.316, 13.022], [2.268, 1.463, 13.316], [7.69, 6.377, 16.25], [3.036, 0.382, 14.854], [0.609, 7.381, 16.16], [6.863, 5.624, 17.99], [9.196, 2.219, 17.479], [7.964, 9.81, 15.752], [0.219, 6.49, 11.454], [2.404, 2.946, 14.768], [0.455, 4.56, 18.365]]}, "run_times": ["melt and quench of 2 cells with the learned potential PET-MAD, 64 runs (168 atoms): 2,137 to 4,847 s each on 4 vCPUs (AMD EPYC, Intel Xeon).", "r²SCAN relaxation, 127 runs (168 atoms): 443 to 2,405 s each on 16 vCPUs (AMD EPYC, Intel Xeon).", "HSE06 single point, 4 runs (168 atoms): 873 to 1,854 s each on 16 vCPUs (AMD EPYC, Intel Xeon)."]}